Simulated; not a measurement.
{"formula": "IrAl", "space_group": "Pm-3m", "property": "relaxed structure and ground state", "method": {"name": "r²SCANh", "program": "dft", "in_general": "The crystal is relaxed with density functional theory in a plane-wave PAW code, using r²SCANh, a hybrid of r²SCAN with a tenth of exact exchange, with spin. DFT starts from a learned potential's guess (PET-MAD or PET-OMat) where that lies near the starting structure, and from the starting structure too where the guess goes far. A few collinear magnetic orders are tried wherever a moment survives, and the relaxation keeps the starting symmetry unless such an order lowers it. All this is at 0 K, for perfectly ordered crystals, without zero-point energy, spin–orbit coupling, a Hubbard U or long-range dispersion forces. Here r²SCAN relaxes each crystal first and searches its magnetic orders. r²SCANh then relaxes it again on a coarser k-mesh, and its energy is corrected to the usual mesh by the change that r²SCAN shows between the two. That leaves an error of about 2 meV per atom in an insulator, and up to 20 in a metal. Where both functionals give a crystal no moments and a gap of over 0.15 eV, and r²SCAN shows that the coarser mesh displaces its structure, that is corrected in the same way."}, "notes": ["r²SCANh began from r²SCAN's result, and ran on a coarser k-mesh. Its energy is corrected to the usual mesh by the change that r²SCAN shows between the two, which in a metal leaves it uncertain by 5 to 20 meV per atom."], "structure": {"cell": {"a": 2.984}, "sites": [["Ir", "1a", 0, 0, 0], ["Al", "1b", 0.5, 0.5, 0.5]], "relaxed_in": "r²SCANh", "starting_structure": "a calculated one from the Open Quantum Materials Database", "before_relaxation": {"space_group": "Pm-3m", "cell": {"a": 2.998}, "sites": [["Ir", "1a", 0, 0, 0], ["Al", "1b", 0.5, 0.5, 0.5]]}}, "values": {"volume_Å3_per_atom": 13.28, "density_g_per_cm3": 13.7, "formation_energy_eV_per_atom": -1.152, "band_gap_eV": 0.0, "magnetic_order": "none"}, "notes_on_the_results": {"notes": ["Relaxed IrAl: space group Pm-3m, 2 atoms in the primitive cell, 13.28 Å³ per atom, 13.70 g/cm³", "Neighbours: Ir has 8 Al at 2.58 Å and 6 Ir at 2.98 Å. Al has 8 Ir at 2.58 Å and 6 Al at 2.98 Å.", "Formation energy: −1.152 eV per atom, from fcc Ir (space group Fm-3m) and fcc Al (space group Fm-3m).", "Magnetism: no moments. No lower state with moments came from a search in r²SCAN, or from a start with high spins in r²SCANh.", "r²SCAN had relaxed the crystal to 13.40 Å³ per atom.", "Band gap (r²SCANh): none, so it is a metal."]}, "run_times": {"this_calculation": ["The learned potential PET-MAD, first guess at the structure, which DFT may not use (2 atoms): 12 s on 4 vCPUs (AMD EPYC).", "r²SCAN single point, 6 runs (2 atoms): from 5 s (1,458 k-points) to 12 s (2,048 k-points, spin-polarised, light settings) on 4 vCPUs, summing to 54 s.", "r²SCAN relaxation, 2 runs (2 atoms, 5 steps): 6 s (3,456 k-points) and 24 s (8,788 k-points) on 4 vCPUs (Intel Xeon).", "r²SCANh single point, 3 runs (2 atoms, 1,458 k-points): from 47 s to 4.3 min (spin-polarised) on 16 vCPUs (Intel Xeon), summing to 6.8 min.", "r²SCANh relaxation (2 atoms, 1,458 k-points, 4 steps): 99 s on 16 vCPUs (AMD EPYC).", "Together these used 2.4 vCPU-hours."]}}